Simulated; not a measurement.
{"formula": "Na3Mn2CrTe6", "space_group": "C2/m", "property": "magnetic ground state among collinear orders", "method": {"name": "r²SCAN+rVV10", "program": "dft", "known_error": "On metals of V to Ni other than oxides and halides in our tests, it told rightly whether a magnet has a net moment or is an antiferromagnet in 82 of 96, made strong magnets' net moments 14% too large on average, and gave moments to 13 of 22 that have no magnetic order. Its competing phases and elements may have used any of our builds. Put on one zero, their energies agreed within 0.13 meV per atom in nine of ten, but about one magnetic run in fifty ended in another state."}, "notes": ["The moments are spins alone, and a site's is that within a sphere whose radius is about 0.4 of its atom's shortest bond.", "A label such as Te1 counts that element's sites, in the structure's order.", "The values with spin–orbit coupling rest on a further run, with no atom moved and the spins started along c. All the others leave it out.", "The polarisation is averaged over about 0.1 eV.", "Moments that are too large can reverse the polarisation's sign, as they do in iron.", "In our tests, without rVV10, r²SCAN made most magnetic metals' net moments too large, a few by over half. A weak moment can be several times too large, and even a large one may not be real."], "caution": "Some of these results are doubtful; see the notes after them.", "structure": {"cell": {"a": 7.033, "b": 12.182, "c": 7.755, "beta": 107.62}, "sites": [["Na", "2a", 0, 0, 0], ["Na", "4g", 0, 0.3303, 0], ["Mn", "4h", 0, 0.1662, 0.5], ["Cr", "2d", 0, 0.5, 0.5], ["Te", "4i", 0.2431, 0, 0.7075], ["Te", "8j", 0.2321, 0.3368, 0.7072]], "relaxed_in": "r²SCAN+rVV10", "starting_structure": "a calculated one from the Alexandria database"}, "values": {"magnetic_order": "ferromagnetic", "kind_of_order_is_decided_in_this_method": true, "net_moment_μB_per_formula_unit": 11.0, "magnetisation_T": 0.4, "site_moments_μB": {"Mn": 4.16, "Cr": 3.19, "Te1": -0.13, "Te2": -0.12}, "spin_polarisation_at_fermi_level_percent": 97, "with_spin_orbit": {"sizes_of_spin_moments_μB": {"Mn": 4.18, "Cr": 3.2}, "net_spin_moment_μB_per_formula_unit": 11.17}, "without_it_on_the_same_k_points": {"sizes_of_spin_moments_μB": {"Mn": 4.17, "Cr": 3.19}, "net_spin_moment_μB_per_formula_unit": 11.0}, "list_of_orders": [{"order": "parallel spins", "energy_meV_per_magnetic_atom": 0}, {"order": "spins opposed in none of the Mn–Mn pairs at 4.05 Å, none of the Cr–Mn pairs at 4.06 Å and half at 7.75 Å", "energy_meV_per_magnetic_atom": 7.9}, {"order": "spins opposed in none of the Mn–Mn pairs at 4.05 Å, none of the Cr–Mn pairs at 4.06 Å and all at 7.75 Å", "energy_meV_per_magnetic_atom": 15.5}, {"order": "Cr opposed to Mn (spins opposed in none of the Mn–Mn pairs at 4.05 Å, all of the Cr–Mn pairs at 4.06 Å and all at 7.75 Å)", "energy_meV_per_magnetic_atom": 28}, {"order": "spins opposed in all of the Mn–Mn pairs at 4.05 Å, 2/3 of the Cr–Mn pairs at 4.06 Å and half at 7.75 Å", "energy_meV_per_magnetic_atom": 43}]}, "ground_state": {"method": "r²SCAN+rVV10", "program": "dft", "energy_above_hull_meV_per_atom": 25}, "notes_on_the_results": {"notes": ["By their coarse meshes of k-points, the list's energies can be several meV off.", "This is the lowest state found from 14 collinear starts. The list's distances and energies, per Mn or Cr atom, are from rougher runs with fewer k-points, on the structure relaxed from parallel spins. With the two compared states relaxed and with the full k-points, the best other state of short period (spins opposed in none of the Mn–Mn pairs at 4.05 Å, none of Cr–Mn at 4.06 Å and all at 7.75 Å) lies 15.2 meV per Mn or Cr atom higher. An order that turns over less often, as with two layers up and two down, or unevenly, as with one spin in four, lies closer to parallel spins, at +8.3 meV per Mn or Cr atom with the full k-points, but isn't counted as the best other state. The list leaves out further states, from +33 up.", "The minority spin has a gap of 1.22 eV, with the Fermi level within 0.05 eV of its lower edge."]}}